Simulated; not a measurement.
{"formula": "C18H28N4O8", "space_group": "P-1", "property": "electric field gradients and quadrupole couplings", "method": {"name": "r²SCAN+rVV10", "program": "dft", "known_error": "In our tests on 74 crystals, 83 quadrupole couplings of various elements lay typically 10% from the measured ones, and within 25% four times in five, though small ones can be far off."}, "notes": ["The gradients are for atoms at rest. Vzz is the tensor's principal value of largest size. A coupling is the size of eQVzz/h, for the isotope's tabulated quadrupole moment Q (Stone, IAEA, INDC(NDS)-0833, 2021). A site's number counts its element's sites in the structure's order.", "Our tests had no ²H, and no ¹⁴N in a molecule. Where water or a CH₃, NH₃ or NH₄ group turns, a measured coupling is an average, and can be far smaller.", "The remaining notes are on the crystal's structure and ground state.", "The gap in r²SCAN+rVV10 is typically 20 to 30% too narrow, by our tests."], "caution": "Some of these results are doubtful; see the notes after them.", "structure": {"cell": {"a": 5.329, "b": 7.882, "c": 12.554, "alpha": 76.95, "beta": 81.79, "gamma": 85.89}, "sites": [["C", "2i", 0.1525, 0.3231, 0.4085], ["C", "2i", 0.2048, 0.4053, 0.9039], ["C", "2i", 0.2417, 0.9022, 0.882], ["C", "2i", 0.2735, 0.7685, 0.2676], ["C", "2i", 0.3147, 0.8972, 0.7621], ["C", "2i", 0.3702, 0.198, 0.3839], ["C", "2i", 0.3869, 0.3476, 0.8176], ["C", "2i", 0.4208, 0.6863, 0.3452], ["C", "2i", 0.4307, 0.1955, 0.262], ["H", "1a", 0, 0, 0], ["H", "1g", 0, 0.5, 0.5], ["H", "2i", 0.0279, 0.4526, 0.8712], ["H", "2i", 0.0945, 0.8398, 0.2737], ["H", "2i", 0.1684, 0.2977, 0.9751], ["H", "2i", 0.1641, 0.8307, 0.7384], ["H", "2i", 0.2257, 0.4642, 0.6746], ["H", "2i", 0.2816, 0.5111, 0.9312], ["H", "2i", 0.2811, 0.1341, 0.235], ["H", "2i", 0.31, 0.0308, 0.7129], ["H", "2i", 0.3228, 0.0678, 0.4332], ["H", "2i", 0.3408, 0.7919, 0.0894], ["H", "2i", 0.3964, 0.6705, 0.4332], ["H", "2i", 0.4332, 0.3291, 0.2133], ["H", "2i", 0.4634, 0.7666, 0.5852], ["O", "2i", 0.0044, 0.6285, 0.6576], ["O", "2i", 0.0533, 0.0074, 0.9023], ["O", "2i", 0.1448, 0.3745, 0.4994], ["O", "2i", 0.3557, 0.8062, 0.9539], ["N", "2i", 0.3699, 0.3844, 0.7096], ["N", "2i", 0.3976, 0.7469, 0.1674]], "relaxed_in": "r²SCAN+rVV10", "starting_structure": "a measured one from the Crystallography Open Database"}, "values": {"sites": {"C1": {"Vzz_1e21_V_per_m2": 4.11, "asymmetry": 0.52}, "C2": {"Vzz_1e21_V_per_m2": 1.59, "asymmetry": 0.09}, "C3": {"Vzz_1e21_V_per_m2": 4.12, "asymmetry": 0.53}, "C4": {"Vzz_1e21_V_per_m2": -2.54, "asymmetry": 0.36}, "C5": {"Vzz_1e21_V_per_m2": 0.55, "asymmetry": 0.92}, "C6": {"Vzz_1e21_V_per_m2": 0.42, "asymmetry": 0.91}, "C7": {"Vzz_1e21_V_per_m2": -1.96, "asymmetry": 0.4}, "C8": {"Vzz_1e21_V_per_m2": -2.45, "asymmetry": 0.45}, "C9": {"Vzz_1e21_V_per_m2": -0.77, "asymmetry": 0.88}, "H1": {"Vzz_1e21_V_per_m2": -0.26, "asymmetry": 0.9, "isotope": "2H", "quadrupole_coupling_size_MHz": 0.018, "highest_NQR_line_MHz": 0.018}, "H2": {"Vzz_1e21_V_per_m2": -0.29, "asymmetry": 0.94, "isotope": "2H", "quadrupole_coupling_size_MHz": 0.02, "highest_NQR_line_MHz": 0.02}, "H3": {"Vzz_1e21_V_per_m2": 2.79, "asymmetry": 0.05, "isotope": "2H", "quadrupole_coupling_size_MHz": 0.193, "highest_NQR_line_MHz": 0.147}, "H4": {"Vzz_1e21_V_per_m2": 3.01, "asymmetry": 0.07, "isotope": "2H", "quadrupole_coupling_size_MHz": 0.208, "highest_NQR_line_MHz": 0.159}, "H5": {"Vzz_1e21_V_per_m2": 2.78, "asymmetry": 0.05, "isotope": "2H", "quadrupole_coupling_size_MHz": 0.192, "highest_NQR_line_MHz": 0.147}, "H6": {"Vzz_1e21_V_per_m2": 2.58, "asymmetry": 0.03, "isotope": "2H", "quadrupole_coupling_size_MHz": 0.178, "highest_NQR_line_MHz": 0.135}, "H7": {"Vzz_1e21_V_per_m2": 2.4, "asymmetry": 0.16, "isotope": "2H", "quadrupole_coupling_size_MHz": 0.166, "highest_NQR_line_MHz": 0.131}, "H8": {"Vzz_1e21_V_per_m2": 2.65, "asymmetry": 0.05, "isotope": "2H", "quadrupole_coupling_size_MHz": 0.183, "highest_NQR_line_MHz": 0.14}, "H9": {"Vzz_1e21_V_per_m2": 2.77, "asymmetry": 0.02, "isotope": "2H", "quadrupole_coupling_size_MHz": 0.191, "highest_NQR_line_MHz": 0.144}, "H10": {"Vzz_1e21_V_per_m2": 2.74, "asymmetry": 0.04, "isotope": "2H", "quadrupole_coupling_size_MHz": 0.189, "highest_NQR_line_MHz": 0.144}, "H11": {"Vzz_1e21_V_per_m2": 2.73, "asymmetry": 0.02, "isotope": "2H", "quadrupole_coupling_size_MHz": 0.189, "highest_NQR_line_MHz": 0.142}, "H12": {"Vzz_1e21_V_per_m2": 2.32, "asymmetry": 0.14, "isotope": "2H", "quadrupole_coupling_size_MHz": 0.16, "highest_NQR_line_MHz": 0.126}, "H13": {"Vzz_1e21_V_per_m2": 3.03, "asymmetry": 0.08, "isotope": "2H", "quadrupole_coupling_size_MHz": 0.209, "highest_NQR_line_MHz": 0.161}, "H14": {"Vzz_1e21_V_per_m2": 2.8, "asymmetry": 0.02, "isotope": "2H", "quadrupole_coupling_size_MHz": 0.194, "highest_NQR_line_MHz": 0.146}, "H15": {"Vzz_1e21_V_per_m2": 2.73, "asymmetry": 0.03, "isotope": "2H", "quadrupole_coupling_size_MHz": 0.189, "highest_NQR_line_MHz": 0.143}, "O1": {"Vzz_1e21_V_per_m2": -13.5, "asymmetry": 0.34, "isotope": "17O", "quadrupole_coupling_size_MHz": 8.39, "highest_NQR_line_MHz": 2.46}, "O2": {"Vzz_1e21_V_per_m2": 10.6, "asymmetry": 0.57, "isotope": "17O", "quadrupole_coupling_size_MHz": 6.59, "highest_NQR_line_MHz": 1.87}, "O3": {"Vzz_1e21_V_per_m2": 10.6, "asymmetry": 0.69, "isotope": "17O", "quadrupole_coupling_size_MHz": 6.56, "highest_NQR_line_MHz": 1.83}, "O4": {"Vzz_1e21_V_per_m2": -13.5, "asymmetry": 0.34, "isotope": "17O", "quadrupole_coupling_size_MHz": 8.36, "highest_NQR_line_MHz": 2.45}, "N1": {"Vzz_1e21_V_per_m2": 3.28, "asymmetry": 0.89, "Vzz_axis": "at 89° to the line to its nearest atom, an H", "isotope": "14N", "quadrupole_coupling_size_MHz": 1.62, "highest_NQR_line_MHz": 1.58}, "N2": {"Vzz_1e21_V_per_m2": 3.37, "asymmetry": 0.77, "Vzz_axis": "at 87° to the line to its nearest atom, an H", "isotope": "14N", "quadrupole_coupling_size_MHz": 1.66, "highest_NQR_line_MHz": 1.57}}}, "ground_state": {"method": "r²SCAN+rVV10", "program": "dft", "energy_above_hull_meV_per_atom": 124, "magnetic_order": "none"}, "notes_on_the_results": {"notes": ["By Löwdin's projections, N1's p orbital along the axis of Vzz holds 1.18 electrons, and the two across it 1.40 each on average; N2's p orbital along the axis of Vzz holds 1.18 electrons, and the two across it 1.40 each on average. These counts move charge from anions to cations, so they compare only between sites with like neighbours, and to about 0.03 electron. In our tests such counts followed large changes of a gradient, but not always those of about 10%.", "Where the asymmetry is near 1, Vzz's sign and axis say little.", "The remaining notes are on the crystal's structure and ground state.", "Its volume ends 8% smaller than in the measured structure from which it began. The calculation leaves out thermal and zero-point expansion."]}, "run_times": {"this_property": ["r²SCAN+rVV10 single point with electric field gradients (58 atoms, 84 k-points): 20 s on 16 vCPUs (AMD EPYC).", "r²SCAN+rVV10 single point (58 atoms, 84 k-points): 35 s on 16 vCPUs (AMD EPYC).", "Together these used 15 vCPU-minutes."]}}